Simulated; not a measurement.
{"formula": "Sr4P", "space_group": "Pm-3m", "property": "electric field gradients and quadrupole couplings", "method": {"name": "r²SCAN+rVV10", "program": "dft", "known_error": "In our tests on 74 crystals, none a known magnet or with a U, 83 quadrupole couplings lay typically 10% from the measured ones, but small ones can be far off, and in four salts with nearly degenerate d orbitals Fe's Mössbauer splittings were mostly 1.6 to 3 times too large."}, "notes": ["The gradients are for atoms at rest. Vzz is the tensor's principal value of largest size. A coupling is the size of eQVzz/h, for the isotope's tabulated quadrupole moment Q (Stone, IAEA, INDC(NDS)-0833, 2021). A site's number counts its element's sites in the structure's order.", "The gradients are those of the magnetic state, whose order, uneven filling of the orbitals or slight distortion can give a site a gradient or an asymmetry that the structure's symmetry forbids. Where it makes a site's atoms differ, the largest is given. An NQR line leaves out the hyperfine field of that order, which would split it."], "caution": "The crystal's structure or ground state is in some doubt; see the notes after the results.", "structure": {"cell": {"a": 6.08}, "sites": [["Sr", "1a", 0, 0, 0], ["Sr", "3c", 0, 0.5, 0.5], ["P", "1b", 0.5, 0.5, 0.5]], "relaxed_in": "r²SCAN+rVV10", "starting_structure": "a calculated one from the Alexandria database"}, "values": {"sites": {"Sr1": {"Vzz_1e21_V_per_m2": 0.0}, "Sr2": {"Vzz_1e21_V_per_m2": -13.2, "asymmetry": 0.0, "Vzz_axis": "along ⟨100⟩ (towards a neighbouring P)", "isotope": "87Sr", "quadrupole_coupling_size_MHz": 97.3, "highest_NQR_line_MHz": 16.2}, "P": {"Vzz_1e21_V_per_m2": 0.0}}}, "ground_state": {"method": "r²SCAN+rVV10", "program": "dft", "energy_above_hull_meV_per_atom": 100, "magnetic_order": "ferromagnetic"}, "notes_on_the_results": {"notes": ["The remaining notes are on the crystal's structure and ground state.", "DFT often gives a metal weak moments that the real one lacks, so this one's may not be real."]}, "run_times": {"this_property": ["r²SCAN+rVV10 single point with electric field gradients (5 atoms, 2,048 k-points, spin-polarised): 29 s on 16 vCPUs (Intel Xeon).", "r²SCAN+rVV10 single point with electric field gradients (5 atoms, 864 k-points, spin-polarised): 71 s on 4 vCPUs (Intel Xeon).", "Together these used 12 vCPU-minutes."]}}